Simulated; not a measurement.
{"formula": "Rb2MnCrS4", "space_group": "Fddd", "property": "electric field gradients and quadrupole couplings", "method": {"name": "r²SCAN+rVV10", "program": "dft", "known_error": "In our tests on 74 crystals, none a known magnet or with a U, 83 quadrupole couplings lay typically 10% from the measured ones, but small ones can be far off, and in four salts with nearly degenerate d orbitals Fe's Mössbauer splittings were mostly 1.6 to 3 times too large."}, "notes": ["The gradients are for atoms at rest. Vzz is the tensor's principal value of largest size. A coupling is the size of eQVzz/h, for the isotope's tabulated quadrupole moment Q (Stone, IAEA, INDC(NDS)-0833, 2021).", "The gradients are those of the magnetic state, whose order, uneven filling of the orbitals or slight distortion can give a site a gradient or an asymmetry that the structure's symmetry forbids. Where it makes a site's atoms differ, the largest is given. An NQR line leaves out the hyperfine field of that order, which would split it.", "The remaining notes are on the crystal's structure and ground state.", "Without a U, the gap in r²SCAN+rVV10 of a compound with moments on an open d shell can be several times too narrow.", "r²SCAN+rVV10 can choose the wrong magnetic order, or give one to a crystal that really has none."], "caution": "Some of these results are doubtful; see the notes after them.", "structure": {"origin_choice": 2, "cell": {"a": 5.649, "b": 13.296, "c": 23.068}, "sites": [["Rb", "16g", 0.125, 0.125, 0.446], ["Mn", "8a", 0.125, 0.125, 0.125], ["Cr", "8b", 0.125, 0.125, 0.625], ["S", "32h", 0.1002, 0.2795, 0.9287]], "relaxed_in": "r²SCAN+rVV10", "starting_structure": "a calculated one from the Alexandria database"}, "values": {"sites": {"Rb": {"Vzz_1e21_V_per_m2": 1.77, "asymmetry": 0.43, "isotope": "87Rb", "quadrupole_coupling_size_MHz": 5.72, "highest_NQR_line_MHz": 2.95}, "Mn": {"Vzz_1e21_V_per_m2": -3.34, "asymmetry": 0.04, "Vzz_axis": "along a", "isotope": "55Mn", "quadrupole_coupling_size_MHz": 26.7, "highest_NQR_line_MHz": 8.0}, "Cr": {"Vzz_1e21_V_per_m2": 0.78, "asymmetry": 0.86, "isotope": "53Cr", "quadrupole_coupling_size_MHz": 2.83, "highest_NQR_line_MHz": 1.58}, "S": {"Vzz_1e21_V_per_m2": -3.57, "asymmetry": 0.85, "isotope": "33S", "quadrupole_coupling_size_MHz": 5.98, "highest_NQR_line_MHz": 3.34}}}, "ground_state": {"method": "r²SCAN+rVV10", "program": "dft", "energy_above_hull_meV_per_atom": 49, "magnetic_order": "antiferromagnetic", "kind_of_order_is_decided_in_this_method": false}, "notes_on_the_results": {"notes": ["By Löwdin's projections, Mn's d orbitals hold 5.43 electrons, and dxy + dx²−y² − (dxz + dyz)/2 − dz² is −0.01, with z along the axis of Vzz. These counts move charge from anions to cations, so they compare only between sites with like neighbours, and to about 0.03 electron. A positive imbalance makes Vzz more positive, but uneven p orbitals, which aren't counted, often outweigh it.", "Where the asymmetry is near 1, Vzz's sign and axis say little.", "The remaining notes are on the crystal's structure and ground state.", "The magnetic order is undecided, since the lowest states are too close to rank with confidence."]}, "run_times": {"this_property": ["r²SCAN+rVV10 single point with electric field gradients (32 atoms, 60 k-points, spin-polarised): 86 s on 16 vCPUs (Intel Xeon).", "r²SCAN+rVV10 single point (32 atoms, 60 k-points, spin-polarised): 1.7 min on 16 vCPUs (Intel Xeon).", "Together these used 50 vCPU-minutes."]}}